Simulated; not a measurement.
{"formula": "SnO2", "space_group": "P4_2/mnm", "property": "a dopant's or impurity's charge states, levels and formation energy", "of": {"defect": "As on Sn's site"}, "series": ["Guests on Sn's site in SnO2 (P4_2/mnm)", "As on Sn's site in different crystals"], "results": {"r²SCAN": {"method": {"name": "r²SCAN supercell at one k-point, searched from several starting structures in PBEsol, corrected for its size, and set against HSE06's band edges, with the energies of the states that are stable or nearly so from a larger supercell of 144 atoms", "program": "VASP 6.6.1 for the supercells and the alignment of the band edges, and our DFT code for the host's permittivities, gap in HSE06 and competing phases, with our own scripts for the search, the relaxations and the size correction", "known_error": "As it's run here, 16 levels of single donors were 0.12 eV from measured ones on average, or 39% of their mean depth. It gave no value for 4 more, which may be the harder ones. The tests of the method as it's run here weren't blind: the calculation, and our rules for which values count, were refined after results on those cases had been seen, though nothing was fitted to them. With earlier builds and no larger supercell, a blind test missed our pass mark on 20 donors, whose depths were 0.15 eV from measured ones on average (75% of the mean depth). Formation energies were checked only for 8 interstitial 3d metals in Si, and were 0.43 eV (16%) from measured ones on average, and mostly too low.", "formation_energies": "They are VASP's, all raised by 0.11 eV, which is our DFT code's difference from it on single points at a charge of +1, each with its own elements. That is because VASP's PAW files here are lighter."}, "values": {"host_band_gap_in_HSE06_eV": 2.85, "stable_charges": [1, 0], "transition_levels": [{"charges": "+1/0", "rests_on": "a hydrogen-like model with r²SCAN's band mass", "above_valence_band_eV": 2.83, "below_conduction_band_eV": 0.02, "kind": "shallow donor"}], "formation_energy_with_fermi_level_at_valence_band_top_eV": {"+1": -1.71, "0": 1.12}, "formation_energy_with_fermi_level_in_mid_gap_eV": -0.28, "growth_for_these_energies": {"favours_the_defect": "most", "chemical_potentials_from_elements_at_0_K_eV": {"As": -1.23, "Sn": -3.03}, "in_equilibrium_with": ["solid As₂O₃ from the Materials Project", "solid SnAs₂O₇ (structure by analogy)"]}}, "bader_charges": {"method": "Bader's partition of r²SCAN's density in our DFT code, on VASP's structures and spins, in units of e. They are usually much smaller than formal charges.", "by_the_cell's_charge": {"+1": {"guest": 2.8, "atom_that_it_replaces": 2.63, "nearest_neighbours": [{"element": "O", "count": 6, "mean_charge": -1.25, "in_the_perfect_crystal": -1.31}]}}}, "second_code": {"method": "Our DFT code repeated the stable states in r²SCAN as single points on VASP's structures and spins, with its own PAW files and its own energies of the elements. It then searched each for a lower electronic state, with the spin free and the atoms held. The structures, the band edges, any change in a larger supercell and any hydrogen-like estimate are taken from the first calculation, so those aren't checked.", "formation_energy_from_the_elements_in_mid_gap": {"VASP_eV": 1.42, "dft_eV": 1.52, "difference_as_percent": 7.5}, "search_by_charge": {"+1": "It found no state more than 0.05 eV lower."}}}, "HSE06": {"method": {"name": "HSE06 supercell at one k-point, with the atoms relaxed from where r²SCAN left them after a search in PBEsol, and corrected for its size, with r²SCAN's changes of energy in a larger supercell of 144 atoms", "program": "Our DFT code, after the semilocal runs in VASP 6.6.1, with our own scripts for the search, the relaxations and the size correction", "known_error": "As it's run here, 19 levels of single donors were 0.10 eV from measured ones on average, or 32% of their mean depth. It gave no value for 1 more, which may be the harder ones. The tests of the method as it's run here weren't blind: the calculation, and our rules for which values count, were refined after results on those cases had been seen, though nothing was fitted to them. With an earlier build of VASP, no larger supercell and the atoms held, a blind test missed our pass mark on 20 donors, whose depths were 0.13 eV from measured ones on average (59% of the mean depth)."}, "values": {"host_band_gap_eV": 2.86, "stable_charges": [1, 0], "transition_levels": [{"charges": "+1/0", "rests_on": "a hydrogen-like model with r²SCAN's band mass", "above_valence_band_eV": 2.84, "below_conduction_band_eV": 0.03, "kind": "shallow donor"}]}}, "DD-RSH-CAM": {"method": {"name": "DD-RSH-CAM supercell at one k-point, with the atoms relaxed from where r²SCAN left them after a search in PBEsol, and corrected for its size, with r²SCAN's changes of energy in a larger supercell of 144 atoms", "program": "Our DFT code, after the semilocal runs in VASP 6.6.1, with our own scripts for the search, the relaxations and the size correction", "known_error": "As it's run here, 20 levels of single donors were 0.15 eV from measured ones on average, or 50% of their mean depth, and mostly too deep. The tests of the method as it's run here weren't blind: the calculation, and our rules for which values count, were refined after results on those cases had been seen, though nothing was fitted to them. With an earlier build of VASP, no larger supercell and the atoms held, a blind test missed our pass mark on 17 donors, whose depths were 0.19 eV from measured ones on average (79% of the mean depth)."}, "values": {"host_band_gap_eV": 4.14, "stable_charges": [1, 0], "transition_levels": [{"charges": "+1/0", "rests_on": "a hydrogen-like model with r²SCAN's band mass", "above_valence_band_eV": 4.12, "below_conduction_band_eV": 0.03, "kind": "shallow donor"}]}}}, "agreement": "The functionals r²SCAN, HSE06 and DD-RSH-CAM agree that this defect can turn positive (a donor level), and that it is stable at a charge of +1 and 0. A level counts here however deep it is, and needn't dope the crystal. The one level that can be compared is (+1/0): r²SCAN, HSE06 and DD-RSH-CAM make it shallow by the same hydrogen-like model, and differ by 1% of the gap. These results aren't independent: the hybrids start from r²SCAN's structures and spins, or from each other's, and try no other charge, and r²SCAN takes HSE06's band edges.", "formation_energy_from_the_elements_in_mid_gap": {"about": "The guest comes from its element at 0 K, and any atom that it replaces returns to its own, so no compound limits their chemical potentials. The Fermi level is in the middle of HSE06's gap, and each method has its own lowest charge there. The elements have r²SCAN's structures and magnetic orders in each method, but for weak moments and moves worth under 0.05 eV, and any change that r²SCAN found in a larger supercell is added in each. Unless it's noted otherwise, the r²SCAN and rev-vdW-DF2 values are VASP's, shifted by our DFT code's difference from it on single points in r²SCAN. The HSE06 value comes from the same code and supercells as its levels, with no dispersion forces. The rev-vdW-DF2 value comes from single points in VASP on r²SCAN's structures and spins, at each charge within 0.5 eV of the lowest in r²SCAN. HSE06's and rev-vdW-DF2's formation energies haven't been checked against measurements.", "r²SCAN": {"program": "VASP, shifted towards our DFT code", "charge": 1, "energy_eV": 1.52}, "HSE06": {"program": "our DFT code", "charge": 1, "energy_eV": 1.38, "by_charge_with_fermi_level_at_valence_band_top_eV": {"+1": -0.06}}, "rev-vdW-DF2": {"program": "VASP, shifted towards our DFT code", "charge": 1, "energy_eV": 1.04}, "agreement": {"on_the_sign": "they agree", "spread_eV": 0.48, "spread_as_percent_of_the_mean_size": 37}}, "explaining_quantities": {"about": "These are for the first supercell, and the charges that came out stable, except those whose energy is only an estimate. Each functional relaxes from the last one's structure, and stops once it's predicted to gain under 8 meV more (16 in r²SCAN, after its first step), so distances may be a few hundredths of an Å off its own minimum, or still the last one's. One k-point can split bonds that should be equal, by as much as 6% for a soft centre in a narrow gap, and so a splitting of that size doesn't show a real distortion. A guest's move off its site may be false too. Orbitals are Kohn–Sham ones at the supercell's one k-point, which misses the band edges, and count from that functional's own valence-band top with no correction for the cell's charge, so they aren't transition levels. The nearest atoms needn't all be bonded.", "host_band_edges_on_r²SCAN's_structure_with_the_mean_potentials_aligned": {"r²SCAN": {"valence_band_top_eV": 0.0, "conduction_band_bottom_eV": 1.8}, "HSE06": {"valence_band_top_eV": -0.92, "conduction_band_bottom_eV": 1.93}}, "host_static_permittivity_in_r²SCAN_principal_values": [9.6, 12.0, 12.0], "r²SCAN": {"moments_and_shares": "within VASP's atomic spheres", "nearest_atoms_of_the_replaced_atom_Å": {"O": [2.06, 2.06, 2.07, 2.07, 2.07, 2.07]}, "by_charge": {"+1": {"no_atom_moved_in_this_functional": true, "nearest_atoms_Å": {"O": [1.89, 1.89, 1.89, 1.89, 1.9, 1.9]}, "guest_off_its_site_Å": 0.0, "largest_move_of_a_host_atom_Å": 0.18, "the_cell's_moment_μB": 0, "highest_filled_orbital": {"eV": -0.16, "percent_on_the_guest": 0}, "lowest_empty_orbital": {"eV": 2.41, "percent_on_the_guest": 8}}}}, "HSE06": {"moments_and_shares": "Hirshfeld's and Voronoi's, in our DFT code", "nearest_atoms_of_the_replaced_atom_Å": {"O": [2.06, 2.06, 2.06, 2.06, 2.06, 2.06]}, "by_charge": {"+1": {"nearest_atoms_Å": {"O": [1.88, 1.88, 1.88, 1.88, 1.89, 1.9]}, "guest_off_its_site_Å": 0.0, "largest_move_of_a_host_atom_Å": 0.19, "the_cell's_moment_μB": 0, "highest_filled_orbital": {"eV": -0.14, "percent_on_the_guest": 0}, "lowest_empty_orbital": {"eV": 3.58, "percent_on_the_guest": 5}}}}, "DD-RSH-CAM": {"moments_and_shares": "Hirshfeld's and Voronoi's, in our DFT code", "nearest_atoms_of_the_replaced_atom_Å": {"O": [2.06, 2.06, 2.06, 2.06, 2.07, 2.07]}, "by_charge": {"+1": {"nearest_atoms_Å": {"O": [1.87, 1.87, 1.87, 1.87, 1.89, 1.89]}, "guest_off_its_site_Å": 0.0, "largest_move_of_a_host_atom_Å": 0.2, "the_cell's_moment_μB": 0, "highest_filled_orbital": {"eV": -0.13, "percent_on_the_guest": 0}, "lowest_empty_orbital": {"eV": 4.96, "percent_on_the_guest": 4}}}}}, "structure": {"host": {"relaxed_in": "r²SCAN", "relaxed_by": "our DFT code", "cell": {"a": 4.759, "c": 3.201}, "sites": [["Sn", "2a", 0, 0, 0], ["O", "4f", 0.3059, 0.3059, 0]], "starting_structure": "a measured one from the Crystallography Open Database"}, "defect_in_r²SCAN": {"supercell_vectors_Å": [[9.519, 0.0, 0.0], [0.0, 9.519, 0.0], [0.0, 0.0, 9.603]], "the_16_nearest_atoms_from_the_guest_by_charge_Å": {"+1": [["O", 0.87, -0.87, 1.43], ["O", -0.87, 0.87, -1.43], ["O", 0.87, -0.87, -1.43], ["O", -0.87, 0.87, 1.44], ["O", 1.34, 1.35, 0.0], ["O", -1.34, -1.35, 0.0], ["Sn", 0.0, 0.0, -3.17], ["Sn", 0.0, 0.0, 3.18], ["O", -1.47, 3.32, 0.0], ["O", 1.47, -3.32, 0.0], ["O", 3.32, -1.47, 0.0], ["O", -3.32, 1.47, 0.0], ["Sn", -2.35, -2.35, -1.6], ["Sn", 2.35, 2.35, 1.6], ["Sn", -2.35, -2.35, 1.6], ["Sn", 2.35, 2.35, -1.6]]}}}, "notes": {"on all the methods": ["Charges from +1 to −1 were calculated, in a supercell of 72 atoms whose images lie 9.5 Å apart. There, at one mean-value k-point, away from Γ, VASP relaxed 19 defect structures with PBEsol, and then, with r²SCAN, the best at each charge that the defect held. A relaxation stops, often at its first step in the second functional, once it is predicted to gain under 4 meV more in the first or 8 meV in the second (16 after its first step), and that gain is counted. One that runs out of steps may have up to 50 meV left. The size correction (after Kumagai and Oba) uses a static permittivity of 9.6 to 12.0 by axis. Of the structures in PBEsol, 8 began from random distortions, at charges of +1 and 0. Where PBEsol left other forms near the best there, the lowest few were relaxed in r²SCAN too. That stage found no clearly lower state that is counted.", "At a charge of −1 the extra electrons spread widely from each of the search's usual starting structures that settled in PBEsol, whose conduction band lies too low. So four distorted starting structures were relaxed again at a k-point where that band lies 1.65 eV higher. The lowest structure that kept those electrons localised was relaxed in r²SCAN at the usual k-point, and kept them there too.", "Only the nearest neighbours are listed, so longer bonds may be left out.", "Every value leaves out spin–orbit coupling, which in r²SCAN hardly changes the host's gap.", "The host was relaxed with its symmetry kept. On a coarser k-mesh that both codes took, VASP's gap with the supercell's PAW files differs from our DFT code's in HSE06 by −0.016 eV (−0.5%), and in DD-RSH-CAM by −0.038 eV (−0.9%).", "DD-RSH-CAM's share of exact exchange comes from the electronic permittivity in r²SCAN, and wasn't made self-consistent. Fitted to the screening in the random-phase approximation on r²SCAN's bands, its inverse range is 1.46 Å⁻¹.", "The search can still miss a lower structure. In 91 settled defects of a random sample, twelve further random starting structures at each charge that they held lowered the least energy at some Fermi level by over 0.1 eV in 11, in r²SCAN's first supercell. The median of those falls was 0.4 eV (17% of the gap), and the largest 1.9 eV. Counting unstable charges too, 27 of 424 states fell by over 0.1 eV. This record's values include no such further random structures.", "To scale any error here, 0.1 eV is 3.5% of this crystal's gap in HSE06. The tests and other runs of ours that the methods' notes cite mostly used earlier builds of the programs."], "on r²SCAN": ["Aligned by the mean electrostatic potential, HSE06's valence-band top lies 0.92 eV below r²SCAN's, and its conduction-band bottom 0.13 eV above r²SCAN's, whose gap is 1.80 eV with the supercell's settings. Unless it is said below, a deep level stays put while those edges move, so its depth changes by that edge's shift.", "With r²SCAN, VASP also relaxed the states that are stable or nearly so in a larger supercell, of 144 atoms whose images lie 13.5 Å apart, and corrected them likewise. That changed their energies by +0.01 eV at +1. The results include those changes, while the structures are the first cell's. Any other charge takes the change of the nearest one that was repeated. Counting from the valence-band top, the first cell alone gave (+1/0) shallow, about 0.025 eV from the conduction-band bottom by a hydrogen-like model.", "The level (+1/0) is shallow: no deeper state of its electron was found by a search that began in PBEsol, and a hydrogen-like model with a calculated band mass of 0.22 free-electron masses binds it by roughly 0.025 eV.", "At a charge of +1, it has 6 O at 1.89 Å, where Sn had 6 O at 2.06 Å.", "With the Fermi level at the valence-band top, the formation energy is 4.58 eV at a charge of −1. By these runs that charge is never stable, and in a larger cell the defect may not keep it.", "O₂ is taken as no richer than at 1000 K and 1 bar, and all else is at 0 K. With the Fermi level less than 1.71 eV above the valence-band top its energy is below zero, so it would form until it had pushed the Fermi level back.", "HSE06 often makes so wide a gap too narrow, by a few tenths of an eV or, in the widest, by over 2 eV, so levels may lie further from one edge or both than is given, and one just inside the true gap may be missed. The edges' error also passes into the formation energies of charged states, and of those with a shallow or localised carrier.", "The chemical potentials rest on energies at 0 K in r²SCAN, by our DFT code, of the elements, the host and any competing phases, each relaxed within its symmetry and searched for lower magnetic states in small cells. Those phases were picked from lists of known and predicted crystals by earlier calculations and learned potentials' estimates, so one may have been missed. Unmeasured cells that seem to be only the host with a little of the guest weren't counted.", "The potentials depend on a compound of which our lists have no measured structure. If it isn't really so stable, the defect would usually cost less."], "on HSE06": ["Our DFT code then relaxed the perfect cell and three of the defect's structures in HSE06, on the same lattice. The perfect cell's atoms hardly moved. The valence-band top and the gap of 2.86 eV are HSE06's by our DFT code for the crystal's own cell, whose atoms were relaxed likewise, but on a k-mesh and with its symmetry kept. That widened the gap by 0.01 eV.", "At each structure's end our DFT code searched for a lower electronic state, with the net spin free. The atoms were held in that search, so it can miss a state that is lower only once they have moved. For the states that count it found none more than 0.03 eV lower.", "With r²SCAN, VASP also relaxed the states that are stable or nearly so in a larger supercell, of 144 atoms whose images lie 13.5 Å apart, and corrected them likewise. That changed their energies by +0.01 eV at +1. HSE06 wasn't run in that cell, and its energies at those charges are given the same changes. Any other charge takes the change of the nearest one that was repeated.", "As the Fermi level rises through the gap, the defect's charge goes from +1 to 0. (+1/0) is shallow: no deeper state of its electron was found, and a hydrogen-like model with a calculated band mass of 0.22 free-electron masses binds it by roughly 0.025 eV. No negative state was found to be stable in the gap (though the crossing (+1/−1) lies only 0.26 eV inside the conduction band).", "Counting from the valence-band top, the study from r²SCAN's energies, in HSE06's gap of 2.85 eV on r²SCAN's structure, has (+1/0) shallow, about 0.025 eV from the conduction-band bottom by a hydrogen-like model.", "At a charge of +1, it has 6 O at 1.88 Å, where Sn had 6 O at 2.06 Å.", "The defect's own relaxation in HSE06 gained 0.01 eV at +1, 0.00 eV at 0 and 0.01 eV at −1.", "A shallow level's depth isn't the hybrid's own, since the model takes the mass and permittivity that the study in r²SCAN used. HSE06 often makes so wide a gap too narrow, by a few tenths of an eV or, in the widest, by over 2 eV, so levels may lie further from one edge or both than is given, and one just inside the true gap may be missed."], "on DD-RSH-CAM": ["Our DFT code then relaxed the perfect cell and three of the defect's structures in DD-RSH-CAM, on the same lattice. The perfect cell's atoms moved by up to 0.01 Å, which gained 0.02 eV, and the defect's structures were given the same moves beforehand. The valence-band top and the gap of 4.14 eV are DD-RSH-CAM's by our DFT code for the crystal's own cell, whose atoms were relaxed likewise, but on a k-mesh and with its symmetry kept. That widened the gap by 0.02 eV. DD-RSH-CAM's share of exact exchange falls from 100% at short range to 24% at long range, which is the inverse of the crystal's electronic permittivity, and is half way between at 0.3 Å.", "At each structure's end our DFT code searched for a lower electronic state, with the net spin free. The atoms were held in that search, so it can miss a state that is lower only once they have moved. For the states that count it found none more than 0.03 eV lower.", "With r²SCAN, VASP also relaxed the states that are stable or nearly so in a larger supercell, of 144 atoms whose images lie 13.5 Å apart, and corrected them likewise. That changed their energies by +0.01 eV at +1. DD-RSH-CAM wasn't run in that cell, and its energies at those charges are given the same changes. Any other charge takes the change of the nearest one that was repeated.", "As the Fermi level rises through the gap, the defect's charge goes from +1 to 0. (+1/0) is shallow: no deeper state of its electron was found, and a hydrogen-like model with a calculated band mass of 0.22 free-electron masses binds it by roughly 0.025 eV. No negative state was found to be stable in the gap (though the crossing (+1/−1) lies only 0.05 eV inside the conduction band).", "Counting from the valence-band top, the study from r²SCAN's energies, in HSE06's gap of 2.9 eV, has (+1/0) shallow, about 0.025 eV from the conduction-band bottom by a hydrogen-like model.", "At a charge of +1, it has 6 O at 1.88 Å, where Sn had 6 O at 2.06 Å.", "The defect's own relaxation in DD-RSH-CAM gained 0.04 eV at +1, 0.03 eV at 0 and 0.03 eV at −1.", "A shallow level's depth isn't the hybrid's own, since the model takes the mass and permittivity that the study in r²SCAN used. In our tests on oxides of Zn, Cd or main-group metals, DD-RSH-CAM's gap was usually wider than the measured one, in nine of them by 0.7 eV on average. So this gap may be too wide, and levels may lie nearer one edge or both than is given."]}, "run_times": ["HSE06 single point, with a search for lower states, in our DFT code (72 atoms): 282 s on 8 vCPUs (AMD EPYC).", "HSE06 relaxation, with a search for lower states, in our DFT code (72 atoms): 135 s on 8 vCPUs (AMD EPYC).", "HSE06 band edges of the host in our DFT code (6 atoms): 7 s on 16 vCPUs (AMD EPYC).", "HSE06 relaxation of the host's own cell in our DFT code (6 atoms): 16 s on 8 vCPUs (AMD EPYC).", "HSE06 band edges of the host in our DFT code (6 atoms): 15 s on 8 vCPUs (AMD EPYC).", "HSE06 relaxation, with a search for lower states, in our DFT code, 3 runs (72 atoms): 14 to 23 s each on one H200.", "DD-RSH-CAM single point, with a search for lower states, in our DFT code (72 atoms): 334 s on 8 vCPUs (AMD EPYC).", "DD-RSH-CAM relaxation, with a search for lower states, in our DFT code (72 atoms): 217 s on 8 vCPUs (AMD EPYC).", "DD-RSH-CAM band edges of the host in our DFT code (6 atoms): 11 s on 16 vCPUs (AMD EPYC).", "DD-RSH-CAM relaxation of the host's own cell in our DFT code (6 atoms): 16 s on 8 vCPUs (AMD EPYC).", "DD-RSH-CAM band edges of the host in our DFT code (6 atoms): 15 s on 8 vCPUs (AMD EPYC).", "DD-RSH-CAM relaxation, with a search for lower states, in our DFT code, 3 runs (72 atoms): 21 to 31 s each on one H200.", "HSE06 single point of a reference in our DFT code, 2 runs (2 atoms): 22 to 57 s each on 8 vCPUs (AMD EPYC).", "r²SCAN single point, with a search for lower states, in our DFT code, 2 runs (72 atoms): 32 to 50 s each on 8 vCPUs (AMD EPYC).", "r²SCAN single point of a reference in our DFT code, 2 runs (2 atoms): 3 to 6 s each on 8 vCPUs (AMD EPYC)."]}